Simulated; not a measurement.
{"formula": "Ag2Mo3Te3O16", "space_group": "C2", "property": "band gap", "method": {"name": "HSE06, without phonons or spin–orbit coupling, but for the values that name the coupling", "program": "dft", "known_error": "In our tests on 25 oxides of early transition metals to which it gave 2 to 4 eV, HSE06 missed the measured gap, mostly an edge of absorption, by 0.4 eV on average, and was usually too wide."}, "notes": ["The change that spin–orbit coupling makes to the gap is from HSE06 made self-consistent with it.", "Coordinates of k are in the reciprocal axes of the conventional cell."], "values": {"band_gap_eV": 3.3, "gap_type": "indirect", "valence_top_at": "zone-boundary point k = (0, 1, 0)", "conduction_bottom_at": "zone-boundary point k = (1, 0, −0.5)", "least_direct_gap_eV": 3.4, "least_direct_gap_at": "zone-boundary point k = (1, 0, −0.5)", "band_gap_with_spin_orbit_eV": 3.24, "least_direct_gap_with_spin_orbit_eV": 3.33}, "measured": ["Measured: band gap 2.85 eV."], "structure": {"cell": {"a": 10.342, "b": 11.291, "c": 7.426, "beta": 127.8}, "sites": [["Ag", "2a", 0, 0, 0], ["Ag", "2b", 0, 0.4382, 0.5], ["Mo", "2a", 0, 0.5311, 0], ["Mo", "4c", 0.2258, 0.6935, 0.4706], ["Te", "2b", 0, 0.942, 0.5], ["Te", "4c", 0.2256, 0.7764, 1.0007], ["O", "4c", 0.0297, 0.6843, 0.8385], ["O", "4c", 0.0547, 0.4366, 0.8721], ["O", "4c", 0.0649, 0.2036, 0.3521], ["O", "4c", 0.1077, 0.9186, 0.8387], ["O", "4c", 0.161, 0.8304, 0.5577], ["O", "4c", 0.1973, 0.5911, 0.6166], ["O", "4c", 0.2141, 0.5794, 0.2598], ["O", "4c", 0.2323, 0.8232, 0.246]], "relaxed_in": "r²SCAN", "starting_structure": "a measured one from the Crystallography Open Database"}, "ground_state": {"method": "r²SCAN", "program": "dft", "energy_above_hull_meV_per_atom": 8, "band_gap_eV": 2.18, "band_gap_with_spin_orbit_eV": 2.12, "magnetic_order": "none"}, "run_times": {"this_property": ["HSE06 single point with band energies, 2 runs (24 atoms): 32 s (12 k-points, bands at 1 k-point) and 44 s (3×3×3 k-mesh, bands at 2 k-points) on 16 vCPUs (AMD EPYC).", "HSE06+SOC single point with band energies (24 atoms, 12 k-points, bands at 1 k-point): 2.4 min on 32 vCPUs (AMD EPYC).", "Together these used 97 vCPU-minutes."]}}